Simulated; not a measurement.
{"formula": "Cu2MgMn3O8", "space_group": "P4_332", "property": "Bader charges", "method": {"name": "r²SCAN+U (U = 3 eV on Cu and 1.7 eV on Mn), with Bader's analysis of the density", "program": "our DFT code", "known_error": "In our tests on over 100 crystals, our DFT code's and VASP's mean charges of an element differed by 0.01 e in the median, and by about 0.3 e at most, in perchlorates, where our DFT code's match a calculation with all the electrons."}, "notes": ["Sites are numbered by element in the order of the structure's list, and are given only where an element's atoms differ by 0.05 e or more.", "A Bader charge is not an oxidation state: in a salt it's usually smaller, and in an alloy it also counts how the atoms share the space.", "Our own script averages the atoms' charges, and gives any maximum of the density on a bond between two like atoms of a non-metal or metalloid to those atoms.", "The remaining notes are on the crystal's structure and ground state.", "In our tests on oxides, the gap in r²SCAN with a U missed measured ones by 0.5 eV on average, and was about as often too wide as too narrow.", "r²SCAN+U can choose the wrong magnetic order, or give one to a crystal that really has none."], "structure": {"cell": {"a": 8.298}, "sites": [["Cu", "8c", 0.5068, 0.5068, 0.5068], ["Mg", "4a", 0.125, 0.125, 0.125], ["Mn", "12d", 0.125, 0.6195, 0.6305], ["O", "8c", 0.3652, 0.3652, 0.3652], ["O", "24e", 0.0981, 0.8768, 0.1059]], "relaxed_in": "r²SCAN+U (U = 3 eV on Cu and 1.7 eV on Mn)", "starting_structure": "a calculated one from the Materials Project"}, "values": {"mean_charges_e": {"Cu": 0.88, "Mg": 1.76, "Mn": 1.95, "O": -1.17}, "charges_of_unlike_sites_e": {"O1": -1.11, "O2": -1.19}, "mean_basin_volumes_Å3": {"Cu": 12.2, "Mg": 4.6, "Mn": 6.9, "O": 11.6}}, "ground_state": {"method": "r²SCAN+U", "program": "our DFT code", "energy_above_hull_meV_per_atom": 1, "magnetic_order": "ferromagnetic"}, "run_times": {"this_property": ["Our DFT code, r²SCAN+U single point with Bader charges (56 atoms, 128 k-points, spin-polarised): 3.1 min on 16 vCPUs (AMD EPYC)."]}}